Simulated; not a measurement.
{"formula": "SrPdAgGe2", "space_group": "I-4m2", "property": "plasma frequency and Fermi velocity", "method": {"name": "r²SCAN", "program": "The DFT code and BoltzTraP2 26.3.1", "known_error": "In our tests on 28 metals, its plasma frequencies missed the measured ones by 13% in the median and were mostly too high, most of all in the magnets Fe and FeSn, at 1.7 and 2.6 times the measured."}, "notes": ["BoltzTraP2 interpolated the bands from 444 irreducible k-points. The sums over the Fermi surface are at 300 K, without spin–orbit coupling. The plasma frequency is Drude's, unscreened. All electrons are taken to have one mean free path λ, which isn't calculated. Correlations that make electrons heavier are left out."], "structure": {"cell": {"a": 4.452, "c": 10.378}, "sites": [["Sr", "2a", 0, 0, 0], ["Pd", "2c", 0, 0.5, 0.25], ["Ag", "2d", 0, 0.5, 0.75], ["Ge", "4e", 0, 0, 0.3785]], "relaxed_in": "r²SCAN", "starting_structure": "a calculated one from the Alexandria database"}, "values": {"plasma_frequency_eV": 5.33, "rms_fermi_velocity_1e5_m_per_s": 7.13, "resistivity_times_mean_free_path_1e-16_ohm_m2": 13.2, "lowest_plasma_frequency_eV": 4.8, "highest_plasma_frequency_eV": 6.25, "resistivity_times_mean_free_path_along_best_axis_1e-16_ohm_m2": 10.5, "resistivity_times_mean_free_path_along_worst_axis_1e-16_ohm_m2": 15.2}, "ground_state": {"method": "r²SCAN", "program": "dft", "energy_above_hull_meV_per_atom": 31, "magnetic_order": "none"}, "notes_on_the_results": {"notes": ["The plasma frequency is 4.80 eV in the ab plane and 6.25 along c, with a root mean square of 5.33. On their own k-mesh, these sums have 0.44 states per eV and atom at the Fermi level.", "The resistivity times λ is 15.2 × 10⁻¹⁶ Ω m² in the ab plane and 10.5 along c, with a harmonic mean of 13.2."]}, "run_times": {"this_property": ["r²SCAN single point with band energies, 4 runs (5 atoms, 512 k-points): from 15 s (bands at 89 k-points) to 41 s (bands at 320 k-points) on 4 vCPUs (AMD EPYC), summing to 1.9 min.", "r²SCAN single point with band energies (5 atoms, 512 k-points, bands at 444 k-points): 16 s on 16 vCPUs (AMD EPYC).", "BoltzTraP2, band interpolation and Boltzmann transport, 3 runs (5 atoms, 4 bands): from 10 s (180 irreducible k-points) to 13 s (444 irreducible k-points) on 4 vCPUs (Intel Xeon), summing to 34 s.", "Together these used 14 vCPU-minutes."]}}